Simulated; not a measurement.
{"formula": "Sr2Ge", "space_group": "Fm-3m", "property": "lattice thermal conductivity", "of": {"temperature_K": 300}, "method": {"name": "the phonons' Boltzmann equation with three-phonon, four-phonon and isotope scattering, and wave-like tunnelling between branches, on forces from r²SCAN", "program": "The DFT code, phono3py 4.13 and FourPhonon 1.3, with our own scripts for the force constants", "known_error": "In our test of r²SCAN near 300 K on 44 crystals that are bonded in three dimensions, it lay typically 13% above single crystals' measured values and 50% above polycrystals', and one in ten was off by a factor of 2."}, "notes": ["The conductivity is a mean over directions, for the perfect lattice as it is at 0 K, whether or not that survives to this temperature.", "The force constants were fitted to the forces in 70 randomly displaced supercells, with Born charges found by perturbation theory with r²SCAN.", "The strongest bonds set the cubic forces' share, which says little of a loosely held atom.", "The carriers' medians are weighted by the heat that each mode carries, and that of the free path needn't be the product of the other two. These medians follow whichever modes still carry the heat, so more scattering can raise them.", "Branches are counted from the lowest at each wavevector.", "The phonons' mesh has 4,913 wavevectors, and a listed mode's share of the heat is that of all its equivalent wavevectors together. The modes nearest Γ also stand for the longer waves that the mesh misses, so their shares, and those of the lowest frequencies, depend on the mesh.", "Tunnelling between branches is in the conductivity, and is left out of the shares of the heat and of the medians.", "Wavevectors q are in the reciprocal axes of the conventional cell."], "values": {"conductivity_W_per_m_K": 3.6, "isotopically_pure_conductivity_W_per_m_K": 3.6, "conductivity_in_100_nm_grains_W_per_m_K": 2.6, "frequency_below_which_heat_is_carried_in_100_nm_grains_cm-1": {"50%": 64, "90%": 104}, "percent_of_heat_by_the_lowest_three_branches_in_100_nm_grains": 79, "lattice_thermal_diffusivity_mm2_per_s": 3.3, "isochoric_heat_capacity_MJ_per_m3_K": 1.09, "heat_carriers": {"median_free_path_nm": 24, "median_speed_km_per_s": 2.5, "median_lifetime_ps": 9.4, "percent_of_heat_capacity_that_carries_half_the_heat": 2.6}, "frequency_below_which_heat_is_carried_cm-1": {"50%": 53, "90%": 100}, "percent_of_heat_by_frequency_cm-1": {"0 to 20": 11, "20 to 40": 25, "40 to 60": 22, "60 to 80": 17, "80 to 100": 15, "100 to 120": 8, "over 120": 2}, "percent_of_heat_by_branch": {"1": 18, "2": 34, "3": 33, "4": 10, "5": 3, "6": 1, "7 to 9": 2}, "modes_that_carry_the_most_heat": [{"branch": 3, "at": "q = (2/17, 0, 0)", "equivalent_wavevectors": 6, "frequency_cm-1": 22, "speed_km_per_s": 4.3, "lifetime_ps": 78, "percent_of_heat": 3.1}, {"branch": 3, "at": "q = (3/17, 1/17, 1/17)", "equivalent_wavevectors": 24, "frequency_cm-1": 34, "speed_km_per_s": 4.1, "lifetime_ps": 26, "percent_of_heat": 2.8}, {"branch": 1, "at": "q = (1/17, 1/17, 1/17)", "equivalent_wavevectors": 8, "frequency_cm-1": 11, "speed_km_per_s": 2.5, "lifetime_ps": 130, "percent_of_heat": 2.7}, {"branch": 2, "at": "q = (1/17, 1/17, 1/17)", "equivalent_wavevectors": 8, "frequency_cm-1": 11, "speed_km_per_s": 2.5, "lifetime_ps": 130, "percent_of_heat": 2.7}, {"branch": 2, "at": "q = (2/17, 2/17, 0)", "equivalent_wavevectors": 12, "frequency_cm-1": 20, "speed_km_per_s": 2.8, "lifetime_ps": 89, "percent_of_heat": 2.5}, {"branch": 2, "at": "q = (3/17, 3/17, 1/17)", "equivalent_wavevectors": 24, "frequency_cm-1": 31, "speed_km_per_s": 2.7, "lifetime_ps": 56, "percent_of_heat": 2.4}, {"branch": 3, "at": "q = (1/17, 1/17, 1/17)", "equivalent_wavevectors": 8, "frequency_cm-1": 16, "speed_km_per_s": 3.6, "lifetime_ps": 48, "percent_of_heat": 2.0}, {"branch": 2, "at": "q = (5/17, 3/17, 1/17)", "equivalent_wavevectors": 48, "frequency_cm-1": 38, "speed_km_per_s": 2.8, "lifetime_ps": 18, "percent_of_heat": 1.6}], "heat_capacity_weighted_anharmonic_linewidth_percent_of_frequency": 2.9, "cubic_forces_at_classical_thermal_displacements_percent_of_harmonic": 20, "four_phonon_percent_of_heat_carrying_phonons_scattering": 7, "tunnelling_percent_of_conductivity": 4}, "structure": {"cell": {"a": 7.646}, "sites": [["Sr", "8c", 0.25, 0.25, 0.25], ["Ge", "4a", 0, 0, 0]], "relaxed_in": "r²SCAN", "starting_structure": "a calculated one from the Alexandria database"}, "ground_state": {"method": "r²SCAN", "program": "dft", "energy_above_hull_meV_per_atom": 7, "magnetic_order": "none"}, "notes_on_the_results": {"notes": ["The conductivity would be 8% higher without four-phonon scattering, and unchanged in the relaxation-time approximation.", "Our own correction for the longest sound waves, which phono3py's mesh samples poorly, gives 6% of the conductivity.", "The grains' walls are taken to scatter every phonon. The conductivity in grains includes 0.12 W/(m K) of tunnelling, which was calculated again with the walls' scattering added to the modes' widths.", "Tunnelling isn't calculated again for the mean values without four-phonon scattering and with one isotope of each element, but is held at 0.13 W/(m K).", "By the fitted force constants, the lowest optical mode at Γ is 121 cm⁻¹, with 100% of its kinetic energy on Sr; and the lowest mode of the waves that double the cell, at X, is 40 cm⁻¹, moving the atoms mostly along the wavevector, with 100% of its kinetic energy on Sr. Under 40 cm⁻¹ the fit can be off by tens of cm⁻¹, and can hide a weak instability. A mode can be low because its atoms are heavy, so these shares needn't show which atom is held most loosely.", "A separate calculation of its harmonic spectrum, by frozen waves, found no imaginary mode at its own wavevectors.", "The remaining notes are on the crystal's structure and ground state.", "The crystal lies 7 meV per atom above another structure of this formula, a measured one (COD 1520914) in space group Pnma.", "At its size, the gap in r²SCAN is typically 20 to 40% too narrow, by our tests, and can be under half the real one."]}, "run_times": {"this_property": ["Drawing of randomly displaced supercells: 1 s on 4 vCPUs (AMD EPYC).", "r²SCAN single point, 66 runs: from 13 s (18 atoms, 2×2×2 k-mesh) to 43 s (30 atoms, 2×2×2 k-mesh) on 4 vCPUs, summing to 29 min.", "r²SCAN single point, 8 runs (30 atoms): from 10 s (12 k-points) to 19 s (18 k-points) on 16 vCPUs, summing to 2.0 min.", "r²SCAN DFPT permittivity and Born charges with their ground state (3 atoms, 7×7×7 k-mesh, further k-points of its own for the field's response): 20 s on 4 vCPUs (AMD EPYC).", "phono3py and FourPhonon, phonon Boltzmann transport with three-phonon scattering and randomly sampled four-phonon processes, after a fit of force constants to given forces (3 atoms, 4,913 three-phonon q-points): 93 s on 16 vCPUs (AMD EPYC).", "Together these used 2.9 vCPU-hours."]}}